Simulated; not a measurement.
{"formula": "Na2Ga2GeO6", "space_group": "C2/m", "property": "point defect", "of": {"defect": "Al on Ge's site"}, "method": {"name": "HSE06 supercell at one k-point, with the atoms held where r²SCAN left them after a search in PBEsol, and corrected for its size", "program": "VASP 6.6.1, with our DFT code for the band gap and the permittivities, and pydefect 0.10.1 for the correction", "known_error": "Only two deep acceptors' levels were checked, which were 0.06 and 0.13 eV deeper than measured; it binds localised holes less deeply than our study in r²SCAN, by up to 2 eV in the widest gaps."}, "notes": ["Charges from +1 to −1 were calculated, in a supercell of 88 atoms whose images lie 10.1 Å apart. There, at one mean-value k-point, away from Γ, VASP relaxed eleven defect structures with PBEsol, and then, with r²SCAN, the best at each charge that the defect held. A relaxation stops, often at its first step in the second functional, once it is predicted to gain under 4 meV more in the first or 8 meV in the second, and that gain is counted. One that runs out of steps may have up to 50 meV left. The size correction (after Kumagai and Oba) uses a static permittivity of 5.2 to 11.1 by axis.", "Only the nearest neighbours are listed, so longer bonds may be left out.", "The remaining notes are on the crystal's structure and ground state.", "The gap in r²SCAN is typically 20 to 30% too narrow, by our tests."], "caution": "Some of these results are doubtful; see the notes after them.", "structure": {"cell": {"a": 5.074, "b": 8.725, "c": 5.719, "beta": 107.57}, "sites": [["Na", "4g", 0, 0.1696, 0], ["Ga", "4h", 0, 0.3344, 0.5], ["Ge", "2c", 0, 0, 0.5], ["O", "4i", 0.254, 0, 0.3145], ["O", "8j", 0.222, 0.1626, 0.6887]], "relaxed_in": "r²SCAN", "starting_structure": "a calculated one from the Alexandria database"}, "values": {"host_band_gap_eV": 5.15, "stable_charges": [0, -1], "further_charges_may_be_stable": true, "transition_levels": [{"charges": "0/-1", "above_valence_band_eV": 0.99, "below_conduction_band_eV": 4.16}]}, "ground_state": {"method": "r²SCAN", "program": "our DFT code", "energy_above_hull_meV_per_atom": 12, "magnetic_order": "none"}, "notes_on_the_results": {"notes": ["VASP then ran HSE06 on two of the defect's structures and on the perfect cell, with the atoms held. Those are the states that were stable in r²SCAN or might become so, and the hybrid hasn't tested any other charge. The valence-band top is the perfect cell's highest level, moved by r²SCAN's step from its k-point to the true top, and the gap of 5.2 eV is HSE06's by our DFT code.", "As the Fermi level rises through the gap, the defect's charge goes from 0 to −1. (0/−1) lies 0.99 eV above the valence-band top and 4.16 eV below the conduction-band bottom. No positive state was found to be stable in the gap (but no starting structure put a second hole into the first one's distortion).", "Counting from the valence-band top, the study from r²SCAN's energies, in the same gap, has (0/−1) at 1.65 eV. That study's energy at a charge of 0 isn't plain r²SCAN's, whose self-interaction tends to spread a carrier. The trapped hole's energy is taken from its orbital, as calculated in the same structure without that carrier.", "At a charge of −1, it has 6 O at 1.90 to 1.95 Å, where Ge had 6 O at 1.90 to 1.93 Å. At a charge of 0, with one unpaired electron and 91% of the atoms' spin on two O, it has 6 O at 1.88 to 1.94 Å, where Ge had 6 O at 1.90 to 1.93 Å.", "With self-interaction taken out, the study in r²SCAN traps a hole 1.65 eV from the valence-band top, at a charge of 0. Methods can differ by half an eV or more on such a carrier, even on one structure.", "HSE06 often makes so wide a gap too narrow, by a few tenths of an eV or, in the widest, by over 2 eV, so levels may lie further from one edge or both than is given, and one just inside the true gap may be missed."]}, "run_times": {"this_property": ["Our DFT code, r²SCAN single point (11 atoms, 84 k-points): 10 s on 4 vCPUs (Intel Xeon).", "Our DFT code, HSE06 single point with band energies (11 atoms, 45 k-points, bands at 3 k-points): 18 s on 16 vCPUs (AMD EPYC).", "Our DFT code, r²SCAN single point with band energies (11 atoms, 180 k-points, bands at 4 k-points): 20 s on 4 vCPUs (Intel Xeon).", "Our DFT code, r²SCAN DFPT Γ-point phonons, permittivity and Born charges with their ground state (11 atoms, 84 k-points, further k-points of its own for the field's response): 32 s on 16 vCPUs (Intel Xeon).", "pydefect, finite-size charge corrections, 20 runs: 2 to 4 s each on 4 vCPUs, summing to 57 s.", "Its runs, timed or not, include those on the perfect crystal, and the semilocal search for the defect's structures."]}}